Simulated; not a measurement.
{"formula": "Zr3SnB", "space_group": "Cmcm", "property": "orbital make-up of the electronic states", "method": {"name": "r²SCAN, with Löwdin's projections of the states", "program": "our DFT code", "known_error": "In our tests on 61 crystals, our DFT code and VASP agreed within 0.05 eV on a centre and 1 point on a share nine times in ten, but another choice of orbitals often changes a share by 10 to 60% of itself, and typically moves a centre by 0.1 eV, or by 0.3 for an early metal's d and 0.7 for a metal's p."}, "notes": ["Our DFT code projects the states on free atoms' orbitals, made orthogonal by Löwdin's method, and our own script averages over energy, so counts and shares are approximate.", "A shell's centre is the mean energy of the middle 80% of its filled states, over all its element's atoms, and its marks are the means around their 10% and 90% points. Its count includes its share of the bonds, so a formally empty shell has one too.", "Energies are from the Fermi level, and states are counted down to −17 eV. A shell may have gaps between its marks, so its centre is a mean and needn't be a level. Weight in a distant band can pull a mark far out, and the centre too.", "Densities of states are of both spins, and are converged to about 5%, except beside narrow peaks and in dips. Those at the Fermi level are averaged over about 0.1 eV, so beside a steep edge they take in its tail.", "The rest of the states lies in shells that aren't named, such as most elements' outer s, or in no orbital, as between the atoms. Most metals' empty p shells aren't projected on, so their neighbours' counts and shares take in part of that weight.", "These states are calculated without spin–orbit coupling, which would split Sn 5p."], "values": {"filled_shells": {"Zr 4d": {"electrons_per_atom": 3.0, "centre_eV": -1.68, "lower_mark_eV": -5.1, "upper_mark_eV": -0.3}, "Sn 5s": {"electrons_per_atom": 1.4, "centre_eV": -7.73, "lower_mark_eV": -8.7, "upper_mark_eV": -5.2}, "Sn 5p": {"electrons_per_atom": 3.0, "centre_eV": -2.48, "lower_mark_eV": -4.3, "upper_mark_eV": -1.1}, "B 2p": {"electrons_per_atom": 2.6, "centre_eV": -1.92, "lower_mark_eV": -3.6, "upper_mark_eV": -1.0}}, "states_at_the_fermi_level_per_eV_per_atom": 0.52, "mean_states_per_eV_per_atom_in_ranges_from_the_fermi_level": {"−1.5 to 0 eV": 0.84, "−0.3 to 0 eV": 0.56, "0 to 0.3 eV": 0.57, "0 to 1.5 eV": 0.52}, "shares_at_the_fermi_level_percent": {"Zr 4d": 83, "Sn 5p": 6, "B 2p": 5, "the rest": 5}, "states_at_the_fermi_level_per_eV_per_atom_of_its_element": {"Zr 4d": 0.73, "Sn 5s": 0.011, "Sn 5p": 0.16, "B 2p": 0.13}}, "structure": {"cell": {"a": 3.567, "b": 11.812, "c": 9.437}, "sites": [["Zr", "4c", 0, 0.0392, 0.25], ["Zr", "8f", 0, 0.3702, 0.0399], ["Sn", "4c", 0, 0.7513, 0.25], ["B", "4a", 0, 0, 0]], "relaxed_in": "r²SCAN", "starting_structure": "a calculated one from the Open Quantum Materials Database"}, "ground_state": {"method": "r²SCAN", "program": "our DFT code", "energy_above_hull_meV_per_atom": 29, "magnetic_order": "none"}, "notes_on_the_results": {"notes": ["Within 1.5 eV of the Fermi level the density of states, per eV and atom and averaged over about 0.1 eV, is highest (1.32) at the lower end of that range. Within 1.5 eV of the Fermi level it is lowest (0.43) at +1.25 eV."]}, "run_times": {"this_property": ["Our DFT code, r²SCAN single point with density of states (10 atoms, 400 k-points, 2,527-point k-mesh for the density of states): 31 s on 16 vCPUs (AMD EPYC)."]}}